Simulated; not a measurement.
{"formula": "SrCa2LaAu4", "space_group": "R-3m", "property": "relaxed structure and formation energy", "method": {"name": "r²SCAN", "program": "dft", "known_error": "On alloys and other crystals with few anions or none in our tests, it missed measured formation enthalpies by 0.05 eV per atom and volumes by 1.5% on average. Its competing phases and elements may have used any of our builds. Put on one zero, their energies agreed within 0.13 meV per atom in nine of ten, but about one magnetic run in fifty ended in another state."}, "notes": ["A learned potential took the relaxation's first steps, and DFT finished it. No distortion of lower symmetry was looked for, except any that an order of spins or orbitals brings, so the crystal may be unstable against one.", "The values with spin–orbit coupling rest on a further run, with no atom moved. All the others leave it out.", "The hull is built from a list of measured and predicted phases of these elements, in the same method. Most of those were relaxed by a learned potential and then loosely by DFT, which in a few left the potential's cell as it was.", "In our tests the cohesive energies of 22 transition metals missed by 0.4 eV per atom on average, and a compound carries its elements' errors in proportion.", "The states at the Fermi level are averaged over about 0.1 eV.", "A label such as Au1 counts that element's sites, in the structure's order.", "Our list of phases has no other structure of this formula, so none was compared."], "values": {"formation_energy_eV_per_atom": -0.823, "energy_above_hull_meV_per_atom": 38, "cohesive_energy_eV_per_atom": 3.77, "band_gap_eV": 0.0, "states_at_fermi_level_per_eV_per_atom": 0.57, "unenhanced_sommerfeld_coefficient_mJ_per_K2_per_mol_of_atoms": 1.34, "density_g_per_cm3": 8.93, "volume_Å3_per_atom": 25.43, "magnetic_order": "none", "formation_energy_with_spin_orbit_eV_per_atom": -0.829, "band_gap_with_spin_orbit_eV": 0.0, "states_at_fermi_level_with_spin_orbit_per_eV_per_atom": 0.67, "dimensions_of_bonding": 3, "is_polar": false, "nearest_neighbours_Å": {"La–Au": 3.12, "Ca–Au": 3.16, "Sr–Au": 3.24}, "neighbours": {"Sr": "8 Au (6 at 3.24 and 2 at 3.31 Å) and 6 Ca at 3.68 Å", "Ca": "8 Au at 3.16 to 3.27 Å, 3 Sr at 3.68 Å and 3 La at 3.73 Å", "La": "8 Au (2 at 3.12 and 6 at 3.18 Å) and 6 Ca at 3.73 Å", "Au1": "4 Ca (1 at 3.16 and 3 at 3.25 Å), 3 La at 3.18 Å, 1 Sr at 3.31 Å and 6 Au (3 at 3.60 and 3 at 3.71 Å)", "Au2": "1 La at 3.12 Å, 4 Ca (3 at 3.17 and 1 at 3.27 Å) and 3 Sr at 3.24 Å"}, "lowest_mixture_of_other_formulas": [{"formula": "CaLaAu2", "space_group": "P2_1/m", "share_of_atoms": 0.5, "formation_energy_eV_per_atom": -0.883, "structure_is_by_analogy": true}, {"formula": "SrAu", "space_group": "P2_1/m", "share_of_atoms": 0.25, "formation_energy_eV_per_atom": -0.822, "structure_is_from": "the Materials Project"}, {"formula": "CaAu", "space_group": "P2_1/m", "share_of_atoms": 0.25, "formation_energy_eV_per_atom": -0.853, "structure_is_by_analogy": true}], "energy_above_that_mixture_meV_per_atom": 38}, "structure": {"cell": {"a": 5.237, "c": 25.698}, "sites": [["Sr", "3a", 0, 0, 0], ["Ca", "6c", 0, 0, 0.2515], ["La", "3b", 0, 0, 0.5], ["Au", "6c", 0, 0, 0.1287], ["Au", "6c", 0, 0, 0.3787]], "relaxed_in": "r²SCAN", "before_relaxation": {"source": "a calculated one from the Alexandria database", "space_group": "R-3m", "cell": {"a": 5.284, "c": 25.834}, "sites": [["Sr", "3a", 0, 0, 0], ["Ca", "6c", 0, 0, 0.2516], ["La", "3b", 0, 0, 0.5], ["Au", "6c", 0, 0, 0.1295], ["Au", "6c", 0, 0, 0.3787]]}}, "notes_on_the_results": {"notes": ["The formation energy is relative to fcc Sr (ferromagnetic in r²SCAN, unlike the real metal; the moments lower that metal by about 8 meV per Sr atom), fcc Ca, double hcp La and fcc Au.", "No lower state came from starting with parallel spins."]}, "run_times": {"relaxation_and_ground_state": ["The learned potential PET-MAD, first guess at the structure, which DFT may not use (8 atoms): 12 s on 4 vCPUs (AMD EPYC).", "r²SCAN single point, 5 runs (8 atoms): from 8 s (196 k-points, light settings) to 20 s (500 k-points) on 4 vCPUs (AMD EPYC), summing to 73 s.", "r²SCAN relaxation (8 atoms, 196 k-points, 4 steps): 17 s on 4 vCPUs (AMD EPYC).", "r²SCAN single point with band energies (8 atoms, 256 k-points, bands at 150 k-points): 13 s on 16 vCPUs (AMD EPYC).", "r²SCAN single point with density of states (8 atoms, 108 k-points, 864-point k-mesh for the density of states): 22 s on 4 vCPUs (AMD EPYC).", "r²SCAN+SOC single point with density of states (8 atoms, 108 k-points, 864-point k-mesh for the density of states): 21 s on 16 vCPUs (AMD EPYC).", "Together these used 17 vCPU-minutes."]}}